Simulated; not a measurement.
{"formula": "Sc3BiSb2", "space_group": "C2/c", "property": "plasma frequency and Fermi velocity", "method": {"name": "r²SCAN+rVV10", "program": "The DFT code and BoltzTraP2 26.3.1", "known_error": "In our tests on 28 metals, its plasma frequencies missed the measured ones by 13% in the median and were mostly too high, most of all in the magnets Fe and FeSn, at 1.7 and 2.6 times the measured."}, "notes": ["BoltzTraP2 interpolated the bands from 205 irreducible k-points. The sums over the Fermi surface are at 300 K, without spin–orbit coupling. The plasma frequency is Drude's, unscreened. All electrons are taken to have one mean free path λ, which isn't calculated. Correlations that make electrons heavier are left out."], "structure": {"cell": {"a": 7.229, "b": 12.51, "c": 7.23, "beta": 109.45}, "sites": [["Sc", "4c", 0.25, 0.25, 0], ["Sc", "8f", 0.2431, 0.0854, 0.4982], ["Bi", "4e", 0, 0.5816, 0.25], ["Sb", "4e", 0, 0.2519, 0.25], ["Sb", "4e", 0, 0.9164, 0.25]], "relaxed_in": "r²SCAN+rVV10", "starting_structure": "a calculated one from the Alexandria database"}, "values": {"plasma_frequency_eV": 2.64, "rms_fermi_velocity_1e5_m_per_s": 6.8, "resistivity_times_mean_free_path_1e-16_ohm_m2": 49.2, "lowest_plasma_frequency_eV": 2.59, "highest_plasma_frequency_eV": 2.68, "resistivity_times_mean_free_path_along_best_axis_1e-16_ohm_m2": 47.7, "resistivity_times_mean_free_path_along_worst_axis_1e-16_ohm_m2": 51.5}, "ground_state": {"method": "r²SCAN+rVV10", "program": "dft", "energy_above_hull_meV_per_atom": 5, "magnetic_order": "none"}, "notes_on_the_results": {"notes": ["The plasma frequency is 2.68 eV at 11° from [10−1], 2.65 at 11° from [101] and 2.59 along b, with a root mean square of 2.64. On their own k-mesh, these sums have 0.15 states per eV and atom at the Fermi level.", "The resistivity times λ is 47.7 × 10⁻¹⁶ Ω m² at 5° from [10−1], 48.5 at 5° from [101] and 51.5 along b, with a harmonic mean of 49.2."]}, "run_times": {"this_property": ["r²SCAN+rVV10 single point with band energies, 3 runs (12 atoms, 160 k-points): from 19 s (bands at 77 k-points) to 26 s (bands at 320 k-points) on 16 vCPUs (AMD EPYC), summing to 66 s.", "BoltzTraP2, band interpolation and Boltzmann transport, 2 runs (12 atoms, 6 bands): 4 s (77 irreducible k-points) and 4 s (205 irreducible k-points) on 4 vCPUs (Intel Xeon).", "Together these used 18 vCPU-minutes."]}}